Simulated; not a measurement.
{"formula": "LaNi2Ge", "space_group": "R-3m", "property": "Bader charges", "method": {"name": "r²SCAN, with Bader's analysis of the density", "program": "our DFT code", "known_error": "In our tests on over 100 crystals, our DFT code's and VASP's mean charges of an element differed by 0.01 e in the median, and by about 0.3 e at most, in perchlorates, where our DFT code's match a calculation with all the electrons."}, "notes": ["A Bader charge is not an oxidation state: in a salt it's usually smaller, and in an alloy it also counts how the atoms share the space.", "Our own script averages the atoms' charges, and gives any maximum of the density on a bond between two like atoms of a non-metal or metalloid to those atoms.", "Electrons between the atoms, as in an electride, count as an atom's unless the density has a maximum there."], "structure": {"cell": {"a": 4.082, "c": 14.972}, "sites": [["La", "3a", 0, 0, 0], ["Ni", "6c", 0, 0, 0.198], ["Ge", "3b", 0, 0, 0.5]], "relaxed_in": "r²SCAN", "starting_structure": "a calculated one from the Alexandria database"}, "values": {"mean_charges_e": {"La": 1.44, "Ni": -0.51, "Ge": -0.42}, "mean_basin_volumes_Å3": {"La": 22.7, "Ni": 15.3, "Ge": 18.7}}, "ground_state": {"method": "r²SCAN", "program": "our DFT code", "energy_above_hull_meV_per_atom": 27, "magnetic_order": "none"}, "run_times": {"this_property": ["Our DFT code, r²SCAN single point with Bader charges (4 atoms, 3,584 k-points): 27 s on 4 vCPUs (AMD EPYC)."]}}